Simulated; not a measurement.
{"material": "amorphous Ge₁₃Se₇₃Te₁₄", "family": "selector and phase-change alloys", "design": {"base": "Se", "second": "Te", "second_percent": 14, "third": "Ge", "third_percent": 13, "fourth": null, "fourth_percent": 0}, "nominal_atomic_percent": {"Ge": 13.0, "Se": 73.0, "Te": 14.0}, "method": "One cell of this glass, which learned potentials quenched from the melt and DFT then relaxed. One cell's values scatter about the glass's. The melts were cooled under a load, which was chosen to bring six trial glasses near their measured densities. So fast a quench leaves more disorder than a real glass has, and the composition may really crystallise or unmix. The cells were relaxed in r²SCAN+rVV10 at one k-point, without spin, first by VASP and then more tightly by our DFT code, which moved this cell's atoms by up to 1.25 Å. The density, the neighbours, the spectrum and HSE06's levels are our DFT code's, of the cells as it left them. The moduli, the formation energy and any dielectric constant are VASP's, of the cells as VASP had left them. A cell counts as relaxed if no force is over 0.15 eV/Å. A learned potential proposes how the ions follow a strain or a field, and directions in which it slides are pinned. That can leave one cell's modulus a fifth too high. The moduli are Voigt's averages, an upper bound. Neighbours are counted within 0.4 Å of the sum of their covalent radii but not across four-membered rings, and their means are over the atoms. The mean bond length averages each kind of bond's median. The formation energy is from the elements' crystals and molecules, whose runs had their own cutoff and k-meshes, with no correction. The electrons' responses are plain r²SCAN's. The spectrum is our DFT code's, of independent electrons on a 2×2×2 mesh, with the empty bands raised by HSE06's shift. Tauc's line is fitted where α is 100,000 to 400,000 per cm. The index is at 1550 nm, from that spectrum alone. The index leaves out the defects' absorption, below the Tauc gap or under 0.25 eV in r²SCAN. From that cut up to the foot of the range of Tauc's fit, or to 0.2 eV above the cut if that is higher, ε₂ is capped by a curve of Tauc's form, (1 − cut/E)², which is scaled to meet the spectrum there, so that ε₂ falls to zero with no step. That shape is a choice. The cut, and the share of ε₂ that the cap keeps, are the whole glass's. A nearly gapless cell's index can be a fifth from the others'.", "check_against_measurements": {"summary": "Against measurements on chalcogenide films and glasses, this method's mean error, and its root-mean-square error in a change, were: density 3% low and 4% (32 cases, and 1 with no value); Young's modulus 14% low and 20% (32 cases); index 7% high and 11% (18 cases); dielectric constant κ 4% high and 24% (8 cases, and 2 with no value); Tauc gap 22% low and 29% (27 cases). Over amorphous materials of all sorts, they were 1% high and 2% for 50 bond lengths, and 1% high and 13% for 53 coordination numbers. Between like materials the Tauc gap did no better than predicting no change. There were too few cases to judge dielectric constant κ. No formation energy or thermal conductivity was compared. The check didn't have the cap on the spectrum, or our DFT code's relaxation, spectra and levels, so the errors with those are untested.", "properties": {"density": {"bar": "met", "least_change_taken_as_resolved": "10%"}, "Young's modulus": {"bar": "missed, with an error in a change of 20%, against a bar of 13% and 44% for predicting no change", "least_change_taken_as_resolved": "22%"}, "refractive index": {"bar": "missed, with an error in a change of 11%, against a bar of 3.5% and 22% for predicting no change", "least_change_taken_as_resolved": "13%"}, "mean bond length": {"bar": "missed, with an error in a change of 2.7% among films, against a bar of 2% and 22% for predicting no change", "least_change_taken_as_resolved": "4%"}, "mean coordination number": {"bar": "missed, with an error in a change of 13% (15% among films), against a bar of 10% and 69% for predicting no change", "least_change_taken_as_resolved": "17%"}}, "failed": {"Tauc gap, between like materials": "an error in a change of 29%, against a bar of 9% and 24% for predicting no change"}}, "atoms_in_the_cell": {"Ge": 13, "Se": 73, "Te": 14}, "density_g_per_cm3": 4.445, "youngs_modulus_gpa": null, "mean_coordination": 2.26, "mean_bond_length_angstrom": 2.422, "formation_energy_ev_per_atom": -0.022, "refractive_index": 2.795, "tauc_gap_ev": 1.38, "bulk_modulus_gpa": null, "shear_modulus_gpa": null, "hse06_gap_between_levels_at_gamma_ev": 1.235, "failures": ["It gave no response to a field. As VASP had left it, its gap in r²SCAN is under 0.25 eV, which is too narrow for a finite field."], "structure_from_the_learned_potential": {"cubic_cell_side_angstrom": 14.6, "positions_angstrom": {"Ge": [[1.851, 13.694, 8.862], [9.443, 10.98, 10.924], [14.145, 5.029, 8.235], [11.265, 2.504, 8.672], [10.846, 3.639, 0.875], [14.261, 9.189, 12.663], [5.996, 12.024, 12.841], [12.802, 5.685, 4.988], [2.741, 10.697, 13.164], [4.481, 1.107, 8.091], [7.516, 2.389, 8.549], [10.866, 8.896, 13.473], [12.713, 13.904, 8.577]], "Se": [[3.724, 2.249, 3.73], [7.86, 8.616, 6.867], [6.829, 7.129, 14.078], [6.387, 10.813, 0.231], [11.423, 12.498, 4.258], [9.283, 8.755, 11.735], [0.747, 8.39, 0.025], [8.819, 5.003, 10.795], [3.938, 12.182, 5.065], [12.645, 0.178, 10.785], [0.721, 8.183, 3.958], [1.705, 4.63, 9.055], [12.002, 7.174, 6.71], [1.184, 10.49, 11.392], [11.217, 2.979, 13.21], [14.051, 1.062, 3.377], [11.907, 9.945, 1.867], [10.483, 1.063, 10.405], [12.768, 3.734, 2.148], [5.0, 2.178, 1.814], [2.631, 5.434, 6.961], [8.477, 7.626, 3.792], [3.756, 12.819, 12.819], [9.787, 9.578, 0.855], [13.717, 13.189, 0.797], [13.297, 7.374, 11.51], [0.17, 3.891, 12.307], [14.531, 12.482, 8.086], [6.495, 6.329, 3.306], [9.122, 1.985, 1.109], [9.518, 12.611, 12.73], [4.403, 0.237, 0.472], [3.049, 5.513, 2.366], [9.232, 6.131, 5.404], [1.884, 3.621, 3.124], [12.443, 10.65, 13.139], [1.645, 10.481, 0.671], [6.087, 10.381, 11.092], [3.375, 7.248, 11.662], [7.538, 10.894, 3.67], [14.078, 4.021, 6.101], [12.369, 0.179, 2.012], [5.605, 3.025, 7.254], [14.099, 6.353, 3.068], [11.975, 6.775, 13.409], [4.883, 0.912, 10.469], [7.215, 3.25, 10.797], [3.607, 12.215, 8.988], [9.774, 5.753, 1.015], [9.414, 3.404, 7.474], [1.201, 14.41, 11.088], [14.466, 14.026, 4.991], [2.012, 10.912, 5.519], [11.363, 10.812, 9.549], [2.215, 1.039, 7.498], [7.53, 13.793, 12.417], [10.771, 12.578, 8.119], [6.28, 14.567, 4.784], [1.416, 4.973, 14.043], [7.296, 8.047, 9.058], [12.45, 4.282, 9.744], [14.017, 7.382, 7.902], [11.836, 8.781, 3.841], [7.559, 11.469, 9.593], [7.733, 5.092, 14.552], [3.456, 5.315, 12.969], [8.552, 5.998, 8.727], [12.572, 1.188, 7.155], [4.346, 8.89, 13.103], [10.796, 4.766, 4.141], [7.762, 0.053, 8.529], [1.105, 14.275, 0.372], [10.015, 1.222, 4.739]], "Te": [[11.281, 10.509, 5.751], [13.542, 2.075, 13.573], [2.684, 1.872, 11.353], [6.278, 12.542, 2.215], [4.753, 6.569, 7.845], [5.337, 7.771, 1.63], [0.48, 11.857, 3.674], [8.232, 2.401, 3.432], [3.133, 7.268, 4.251], [5.71, 13.57, 7.084], [3.862, 9.194, 7.965], [8.958, 13.404, 4.578], [5.746, 10.082, 5.888], [2.962, 13.368, 2.084]]}}, "structure_relaxed_by_dft": {"cubic_cell_side_angstrom": 14.696, "positions_angstrom": {"Ge": [[1.63, 13.799, 9.018], [9.752, 11.379, 11.441], [14.117, 4.855, 8.198], [11.129, 2.275, 8.565], [11.022, 3.585, 0.763], [14.502, 9.271, 12.799], [6.206, 12.181, 13.003], [12.737, 5.394, 4.964], [2.951, 10.744, 13.199], [4.281, 1.181, 8.284], [7.341, 2.61, 8.622], [11.043, 8.968, 13.636], [12.742, 13.91, 8.64]], "Se": [[4.182, 3.042, 3.67], [8.121, 8.259, 6.841], [6.904, 6.76, 13.984], [6.836, 10.699, 0.086], [11.516, 12.421, 4.363], [9.165, 9.201, 12.218], [0.985, 8.456, 0.029], [8.807, 5.236, 11.005], [4.007, 12.331, 5.336], [12.743, 0.254, 10.771], [0.372, 8.204, 4.014], [1.641, 4.753, 8.987], [11.837, 6.866, 6.639], [1.268, 10.642, 11.517], [11.285, 2.826, 13.206], [13.042, 1.295, 2.878], [12.17, 9.825, 2.033], [10.458, 0.857, 10.337], [13.131, 3.486, 1.9], [5.222, 2.908, 1.618], [2.454, 5.608, 6.818], [8.346, 7.144, 3.681], [3.957, 12.898, 13.217], [10.062, 9.59, 0.983], [14.396, 13.29, 0.56], [13.449, 7.631, 11.492], [14.465, 4.422, 12.218], [14.577, 12.483, 8.152], [6.225, 6.133, 3.134], [9.348, 1.901, 1.094], [9.672, 12.938, 13.295], [5.003, 0.539, 1.002], [2.858, 5.941, 2.169], [9.156, 5.65, 5.279], [2.071, 3.907, 3.062], [12.68, 10.703, 13.429], [1.886, 10.562, 0.62], [6.377, 10.779, 11.044], [3.346, 7.301, 11.534], [8.032, 11.197, 3.68], [14.181, 3.864, 6.039], [12.457, 14.627, 1.093], [5.45, 2.864, 7.09], [14.03, 6.29, 3.122], [12.061, 6.823, 13.305], [4.567, 1.265, 10.653], [6.801, 4.385, 10.173], [3.524, 12.381, 9.258], [10.203, 5.819, 0.885], [9.295, 3.203, 7.369], [1.095, 14.32, 11.296], [13.638, 13.456, 4.78], [2.074, 10.979, 5.663], [11.799, 11.167, 10.259], [1.992, 1.016, 7.652], [7.666, 14.056, 12.841], [10.946, 12.352, 8.397], [6.202, 14.443, 4.944], [1.082, 5.382, 13.941], [8.815, 8.61, 9.136], [12.401, 4.038, 9.629], [13.823, 7.186, 7.849], [11.801, 8.638, 3.973], [8.074, 11.949, 9.866], [8.036, 4.992, 0.124], [3.22, 5.457, 12.961], [9.864, 6.523, 9.35], [12.489, 0.982, 7.065], [4.5, 8.93, 12.829], [10.771, 4.269, 4.2], [7.351, 0.407, 9.307], [1.445, 0.093, 0.292], [9.793, 0.679, 4.57]], "Te": [[10.997, 10.417, 5.755], [13.737, 2.236, 13.295], [2.179, 1.922, 11.327], [5.974, 11.726, 2.285], [4.698, 6.312, 7.726], [5.784, 7.903, 1.449], [0.688, 11.956, 3.716], [8.106, 2.061, 3.307], [2.87, 7.495, 4.164], [5.208, 13.427, 7.568], [4.325, 8.986, 8.174], [8.367, 13.322, 5.305], [6.23, 9.891, 6.333], [3.079, 14.334, 2.299]]}}, "structure_as_vasp_had_left_it": {"cubic_cell_side_angstrom": 14.647, "positions_angstrom": {"Ge": [[1.74, 13.809, 8.915], [9.576, 10.964, 10.947], [14.111, 5.104, 8.27], [11.277, 2.468, 8.76], [11.146, 3.742, 0.97], [14.395, 9.18, 12.678], [6.101, 11.959, 12.887], [12.729, 5.563, 4.972], [2.818, 10.723, 13.174], [4.388, 1.186, 8.15], [7.459, 2.358, 8.651], [10.99, 8.876, 13.491], [12.767, 13.97, 8.728]], "Se": [[4.048, 2.748, 3.692], [7.773, 8.372, 6.637], [6.998, 7.027, 14.127], [6.677, 10.662, 0.148], [11.08, 12.55, 4.197], [9.38, 8.742, 11.76], [0.895, 8.4, 14.64], [8.761, 5.046, 10.829], [3.999, 12.281, 5.112], [12.757, 0.271, 10.914], [0.422, 8.308, 4.035], [1.647, 4.862, 9.154], [11.821, 7.061, 6.665], [1.242, 10.541, 11.407], [11.391, 2.919, 13.377], [13.769, 1.051, 3.443], [11.998, 9.891, 1.886], [10.541, 1.037, 10.499], [13.13, 3.766, 2.172], [5.099, 2.652, 1.644], [2.547, 5.642, 7.009], [8.301, 7.152, 3.699], [3.897, 12.833, 12.984], [9.887, 9.591, 0.825], [13.879, 13.203, 0.791], [13.413, 7.435, 11.473], [0.07, 4.136, 12.285], [14.555, 12.536, 8.107], [6.211, 6.05, 3.215], [9.405, 2.077, 1.22], [9.636, 12.579, 12.757], [4.724, 0.39, 0.767], [2.875, 5.81, 2.31], [9.149, 5.733, 5.354], [1.996, 3.78, 3.145], [12.581, 10.637, 13.241], [1.681, 10.531, 0.613], [6.163, 10.341, 11.101], [3.397, 7.266, 11.568], [7.752, 10.799, 3.745], [14.174, 4.068, 6.136], [12.439, 0.218, 1.673], [5.646, 2.929, 7.141], [13.987, 6.353, 3.076], [12.048, 6.729, 13.398], [4.768, 1.041, 10.533], [6.946, 3.543, 10.715], [3.589, 12.362, 9.076], [10.266, 5.976, 0.985], [9.38, 3.296, 7.567], [1.204, 14.359, 11.2], [13.913, 13.821, 4.861], [2.022, 11.028, 5.548], [11.462, 10.773, 9.52], [2.097, 1.111, 7.564], [7.624, 13.734, 12.445], [10.838, 12.647, 8.249], [6.308, 14.32, 4.734], [1.346, 5.19, 13.998], [7.763, 8.262, 9.003], [12.424, 4.316, 9.762], [13.821, 7.428, 7.848], [11.711, 8.735, 3.864], [7.677, 11.465, 9.609], [8.119, 5.182, 0.164], [3.435, 5.392, 12.956], [8.801, 6.071, 8.757], [12.627, 1.193, 7.253], [4.399, 8.892, 13.027], [10.781, 4.374, 4.256], [7.573, 0.025, 8.823], [1.195, 14.283, 0.155], [9.822, 1.071, 4.864]], "Te": [[11.187, 10.576, 5.68], [13.79, 2.172, 13.61], [2.504, 1.914, 11.323], [6.37, 12.276, 2.246], [4.75, 6.632, 7.817], [5.614, 7.883, 1.644], [0.562, 11.957, 3.639], [8.077, 2.178, 3.375], [2.853, 7.462, 4.239], [5.428, 13.476, 7.327], [3.934, 9.233, 7.787], [8.733, 13.371, 5.179], [6.006, 10.233, 6.028], [2.907, 13.92, 2.146]]}}, "notes_on_the_results": {"why_null": "Values of youngs_modulus_gpa, bulk_modulus_gpa and shear_modulus_gpa that aren't known to be sound are left out."}, "run_times": ["melt and quench on a learned NEP in LAMMPS, and an anneal on PET-MAD-S 1.6, 6 runs (100 atoms): 1,219 to 1,499 s each on 4 vCPUs (AMD EPYC).", "r²SCAN+rVV10 relaxation in our DFT code, 6 runs (100 atoms): 170 to 702 s each on 8 vCPUs (Intel Xeon).", "r²SCAN optical spectrum and HSE06 levels in our DFT code, 6 runs (100 atoms): 130 to 352 s each on 16 vCPUs (AMD EPYC, Intel Xeon)."]}